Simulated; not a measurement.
{"formula": "La6Au2CN", "space_group": "P2_1/c", "property": "orbital make-up of the electronic states", "method": {"name": "r²SCAN, with Löwdin's projections of the states", "program": "our DFT code", "known_error": "In our tests on 61 crystals, our DFT code and VASP agreed within 0.05 eV on a centre and 1 point on a share nine times in ten, but another choice of orbitals often changes a share by 10 to 60% of itself, and typically moves a centre by 0.1 eV, or by 0.3 for an early metal's d and 0.7 for a metal's p."}, "notes": ["Our DFT code projects the states on free atoms' orbitals, made orthogonal by Löwdin's method, and our own script averages over energy, so counts and shares are approximate.", "A shell's centre is the mean energy of the middle 80% of its filled states, over all its element's atoms, and its marks are the means around their 10% and 90% points. Its count includes its share of the bonds, so a formally empty shell has one too.", "What a shell has below the lowest energy that is counted, as in the 2s bands of N, O and F, is left out, so its count can be short.", "Energies are from the Fermi level, and states are counted down to −12 eV. A shell may have gaps between its marks, so its centre is a mean and needn't be a level. Weight in a distant band can pull a mark far out, and the centre too.", "Densities of states are of both spins, and are converged to about 5%, except beside narrow peaks and in dips. Those at the Fermi level are averaged over about 0.1 eV, so beside a steep edge they take in its tail.", "The rest of the states lies in shells that aren't named, such as most elements' outer s, or in no orbital, as between the atoms. Most metals' empty p shells aren't projected on, so their neighbours' counts and shares take in part of that weight.", "The d shell of La is wide enough to take in part of the neighbours' states, so its weight in the filled states and at the Fermi level can be too high.", "The f shell of La is empty in the free atom, so its count is mixed in from other states, and its weight in the filled states and at the Fermi level depends much on the projection.", "These states are calculated without spin–orbit coupling, which would split Au 5d."], "values": {"filled_shells": {"La 5d": {"electrons_per_atom": 2.0, "centre_eV": -1.71, "lower_mark_eV": -4.9, "upper_mark_eV": -0.2}, "La 4f": {"electrons_per_atom": 0.2, "centre_eV": -1.68, "lower_mark_eV": -4.6, "upper_mark_eV": -0.2}, "Au 5d": {"electrons_per_atom": 9.5, "centre_eV": -4.79, "lower_mark_eV": -4.9, "upper_mark_eV": -4.6}, "C 2p": {"electrons_per_atom": 3.1, "centre_eV": -1.47, "lower_mark_eV": -2.6, "upper_mark_eV": -0.8}, "N 2p": {"electrons_per_atom": 4.0, "centre_eV": -2.81, "lower_mark_eV": -3.2, "upper_mark_eV": -1.3}}, "states_at_the_fermi_level_per_eV_per_atom": 0.75, "mean_states_per_eV_per_atom_in_ranges_from_the_fermi_level": {"−1.5 to 0 eV": 0.8, "−0.3 to 0 eV": 0.95, "0 to 0.3 eV": 0.59, "0 to 1.5 eV": 0.85}, "shares_at_the_fermi_level_percent": {"La 5d": 70, "La 4f": 5, "C 2p": 2, "Au 5d": 2, "N 2p": 1, "the rest": 19}, "states_at_the_fermi_level_per_eV_per_atom_of_its_element": {"La 5d": 0.88, "La 4f": 0.066, "Au 5d": 0.076, "C 2p": 0.17, "N 2p": 0.066}}, "structure": {"cell": {"a": 7.045, "b": 7.327, "c": 12.344, "beta": 124.51}, "sites": [["La", "4e", 0.153, 0.0271, 0.2498], ["La", "4e", 0.253, 0.709, 0.0489], ["La", "4e", 0.3464, 0.2119, 0.0492], ["Au", "4e", 0.2783, 0.0584, 0.752], ["C", "2a", 0, 0, 0], ["N", "2d", 0.5, 0, 0.5]], "relaxed_in": "r²SCAN", "starting_structure": "a calculated one from the Alexandria database"}, "ground_state": {"method": "r²SCAN", "program": "our DFT code", "energy_above_hull_meV_per_atom": 15, "magnetic_order": "none"}, "notes_on_the_results": {"notes": ["Within 1.5 eV of the Fermi level the density of states, per eV and atom and averaged over about 0.1 eV, is highest (1.24) at the upper end of that range. Within 1.5 eV of the Fermi level it is lowest (0.52) at +0.50 eV."]}, "run_times": {"this_property": ["Our DFT code, r²SCAN single point with density of states (20 atoms, 100 k-points, 630-point k-mesh for the density of states): 2.0 min on 16 vCPUs (AMD EPYC)."]}}